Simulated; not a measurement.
{"formula": "SiC", "space_group": "P6_3mc", "property": "point defect", "of": {"defect": "K on Si's site", "site": ["Si", "2a", 0, 0, 0]}, "method": {"name": "HSE06 supercell at one k-point, with the atoms relaxed from where r²SCAN left them after a search in PBEsol, and corrected for its size, with r²SCAN's changes of energy in a larger supercell of 184 atoms", "program": "VASP 6.6.1, with our DFT code for the band gap and the permittivities, and pydefect 0.10.1 for the correction", "known_error": "This sort of defect wasn't checked systematically, but donors' levels deeper than 0.1 eV were 0.3 eV from measured ones on average, and anion vacancies' 0.5 eV; those tests had no larger supercell and no relaxation in the hybrid. This method failed a later check on impurities of many sorts, though it would have passed without the cases in Ge. It missed 11 of 52 measured levels, and we allowed at most a fifth. With each missed one put at a band edge, it was off by 17% of the gap on average, and a guess of mid-gap by 24%. That leaves out 54 more, which it hadn't settled or hadn't been run for. Of the 33 in hosts other than Ge it missed 2, and was off by 9%, against that guess's 24%."}, "notes": ["Each charge's spin was chosen at a k-point that splits degenerate levels, and in PBEsol unless another came close there, so a higher one may be the true one. Only the nearest neighbours are listed, so longer bonds may be left out. An element's sites are numbered in the order in which the structure lists them.", "The remaining notes are on the crystal's structure and ground state.", "A crystal with this formula and space group has been made, but this one began from another, predicted structure, and needn't have the same arrangement of atoms.", "The gap in r²SCAN is typically 20 to 30% too narrow, by our tests."], "caution": "Some of these results are doubtful; see the notes after them.", "structure": {"cell": {"a": 3.078, "c": 10.076}, "sites": [["Si", "2a", 0, 0, 0], ["Si", "2b", "1/3", "2/3", 0.2501], ["C", "2a", 0, 0, 0.1874], ["C", "2b", "1/3", "2/3", 0.4381]], "relaxed_in": "r²SCAN", "starting_structure": "a calculated one from the Alexandria database"}, "values": {"host_band_gap_eV": 3.14, "stable_charges": [1, 0, -1, -2, -3], "transition_levels": [{"charges": "+1/0", "above_valence_band_eV": 1.16, "below_conduction_band_eV": 1.99}, {"charges": "0/-1", "above_valence_band_eV": 1.7, "below_conduction_band_eV": 1.44}, {"charges": "-1/-2", "above_valence_band_eV": 2.03, "below_conduction_band_eV": 1.11}, {"charges": "-2/-3", "above_valence_band_eV": 2.45, "below_conduction_band_eV": 0.69}], "capture_of_a_carrier": {"charge_before": -1, "captures": "hole", "zero_phonon_line_eV": 1.7, "relaxation_energy_eV": 0.21, "mean_phonon_energy_meV": 88, "huang_rhys_factor": 2.4, "classical_barrier_to_nonradiative_capture_eV": 2.61, "emission_peak_if_radiative_eV": 1.49, "emission_width_at_300_K_eV": 0.33}}, "ground_state": {"method": "r²SCAN", "program": "our DFT code", "energy_above_hull_meV_per_atom": 0, "magnetic_order": "none"}, "notes_on_the_results": {"notes": ["Charges from +3 to −3 were calculated, in a supercell of 96 atoms whose images lie 10.1 Å apart. There, at one mean-value k-point, away from Γ, VASP relaxed 63 defect structures with PBEsol, and then, with r²SCAN, the best at each charge that the defect held. A relaxation stops, often at its first step in the second functional, once it is predicted to gain under 4 meV more in the first or 8 meV in the second, and that gain is counted. One that runs out of steps may have up to 50 meV left. The size correction (after Kumagai and Oba) uses a static permittivity of 9.8 to 10.4 by axis. Each of two sites of Si had its own search through the charges. The numbers here are for the site Si1, on which the defect costs least in r²SCAN, to within 0.05 eV, at a charge of 0.", "VASP then relaxed the perfect cell and seven of the defect's structures in HSE06, on the same lattice. The perfect cell's atoms hardly moved. The valence-band top is the perfect cell's highest level, moved by r²SCAN's step from its k-point to the true top, and the gap of 3.1 eV is HSE06's by our DFT code.", "With r²SCAN, VASP also relaxed the states that are stable or nearly so in a larger supercell, of 184 atoms whose images lie 13.0 Å apart, and corrected them likewise. That changed their energies by −0.07 eV at +1, −0.08 eV at 0, −0.13 eV at −1, −0.23 eV at −2 and −0.45 eV at −3. HSE06 wasn't run in that cell, and its energies at those charges are given the same changes. A still larger cell might move a level by up to as much again, either way.", "As the Fermi level rises through the gap, the defect's charge goes from +1 to 0, then −1, then −2, then −3. (+1/0) lies 1.16 eV above the valence-band top and 1.99 eV below the conduction-band bottom. (0/−1) lies 1.70 eV above the valence-band top and 1.44 eV below the conduction-band bottom. (−1/−2) lies 2.03 eV above the valence-band top and 1.11 eV below the conduction-band bottom. (−2/−3) lies 2.45 eV above the valence-band top and 0.69 eV below the conduction-band bottom.", "Counting from the valence-band top, the study from r²SCAN's energies, in the same gap, has (+1/0) at 1.27 eV; (0/−1) at 1.88 eV; (−1/−2) at 2.23 eV; (−2/−3) at 2.63 eV.", "At a charge of −3, it has 4 C at 2.38 Å, where Si had 4 C at 1.88 Å. At a charge of −2, with one unpaired electron and 52% of the atoms' spin on one C, it has 4 C at 2.31 to 2.40 Å, where Si had 4 C at 1.88 Å. At a charge of −1, with two unpaired electrons and 75% of the atoms' spin on three C and one K, it has 4 C at 2.34 to 2.42 Å, where Si had 4 C at 1.88 Å. At a charge of 0, with three unpaired electrons and 75% of the atoms' spin on one K and four C, it has 4 C at 2.36 Å, where Si had 4 C at 1.88 Å. At a charge of +1, with two unpaired electrons and 74% of the atoms' spin on four C and one K, it has 4 C at 2.37 Å, where Si had 4 C at 1.88 Å.", "The defect's own relaxation in HSE06 gained 0.02 eV at +3, 0.01 eV at +2, 0.01 eV at +1, 0.00 eV at 0, 0.01 eV at −1, 0.01 eV at −2 and 0.00 eV at −3.", "At a charge of −1 the defect can capture a hole from the valence-band top, which frees 1.70 eV. The atoms then move, by 1.1 amu^½ Å in mass-weighted distance, and give 0.21 eV to phonons, so the emission peaks at 1.49 eV. Of that relaxation, 0.10 eV is the correction for the cell's size, mostly for the ions' polarisation beyond it. The motion and its forces are only those within the cell. By the forces that set off that motion, the phonons' mean energy is 88 meV, and so the Huang–Rhys factor is 2.4. That makes the band 0.32 eV wide at half its height in the cold, and 0.33 eV at 300 K. The two states' parabolas cross 2.6 eV up, which is the classical barrier to capture without light. Any error in HSE06's gap passes into these energies. Stiff modes rule the phonons' mean energy, so the Huang–Rhys factor is a lower bound. In our one test, HSE06 put the emission of C in GaN 0.6 eV too low.", "The levels on the other site are only for information, and are from r²SCAN's energies in the first supercell, counted from HSE06's valence-band top. On Si2 it costs 0.28 eV more in mid-gap, and has (+1/0) at 1.41 eV; (0/−1) at 2.03 eV; (−1/−2) at 2.57 eV.", "In r²SCAN another spin lay about as low at a charge of +1. The hybrid wasn't run with that spin, so such a charge may be more stable than it seems here.", "HSE06 often makes so wide a gap too narrow, by a few tenths of an eV or, in the widest, by over 2 eV, so levels may lie further from one edge or both than is given, and one just inside the true gap may be missed.", "The functionals r²SCAN, HSE06 and DD-RSH-CAM agree that this defect can turn positive (a donor level) or negative (an acceptor level), and that it is stable at a charge of +1, 0, −1, −2 and −3. A level counts here however deep it is, and needn't dope the crystal. Of the levels that can be compared, (0/−1) differs most: r²SCAN, HSE06 and DD-RSH-CAM put it 60%, 54% and 57% of the way up their gaps, and differ by 6% of the gap. These results aren't independent: each hybrid starts from r²SCAN's structures and spins and tries no other charge, and r²SCAN takes HSE06's band edges.", "Across a series of dopants on Si's site in this crystal, r²SCAN, HSE06 and DD-RSH-CAM agree on the trend of the levels that all three give as values. Among 8 dopants, 39 pairs of those levels have the same charges and lie at least 5% of the gap apart in some functional, and all three put 39 of these pairs in the same order. That leaves out any level that one of them doesn't settle, on which they may agree less. On whether a dopant can turn positive, negative, both or neither anywhere in the gap, they agree for 6 of the 8 whose stable charges all three give."]}, "run_times": {"this_property": ["Our DFT code, r²SCAN single point (8 atoms, 192 k-points): 10 s on 4 vCPUs (Intel Xeon).", "Our DFT code, HSE06 single point with band energies (8 atoms, 192 k-points, bands at 2 k-points): 10 s on 16 vCPUs (Intel Xeon).", "Our DFT code, r²SCAN single point with band energies (8 atoms, 300 k-points, bands at 4 k-points): 7 s on 4 vCPUs (Intel Xeon).", "Our DFT code, r²SCAN DFPT Γ-point phonons, permittivity and Born charges with their ground state (8 atoms, 192 k-points, further k-points of its own for the field's response): 13 s on 16 vCPUs (Intel Xeon).", "pydefect, finite-size charge corrections, 82 runs: 1 to 7 s each on 4 vCPUs (AMD EPYC), summing to 3.3 min.", "Its runs, timed or not, include those on the perfect crystal, and the semilocal search for the defect's structures."]}}